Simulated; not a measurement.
{"formula": "Sr3Ta6Si4O26", "space_group": "P-62m", "property": "Bader charges", "method": {"name": "r²SCAN, with Bader's analysis of the density", "program": "our DFT code", "known_error": "In our tests on over 100 crystals, our DFT code's and VASP's mean charges of an element differed by 0.01 e in the median, and by about 0.3 e at most, in perchlorates, where our DFT code's match a calculation with all the electrons."}, "notes": ["Sites are numbered by element in the order of the structure's list, and are given only where an element's atoms differ by 0.05 e or more.", "A Bader charge is not an oxidation state: in a salt it's usually smaller, and in an alloy it also counts how the atoms share the space.", "Our own script averages the atoms' charges, and gives any maximum of the density on a bond between two like atoms of a non-metal or metalloid to those atoms.", "The values leave out spin–orbit coupling.", "The remaining notes are on the crystal's structure and ground state.", "In a wide-gap oxide of Ti, V, Nb, Ta, Mo or W, the gap in r²SCAN is typically 0 to 15% below the measured edge of absorption, by our tests."], "values": {"mean_charges_e": {"Sr": 1.71, "Ta": 3.1, "Si": 3.34, "O": -1.43}, "charges_of_unlike_sites_e": {"O1": -1.69, "O2": -1.27, "O3": -1.22, "O4": -1.27, "O5": -1.55}, "mean_basin_volumes_Å3": {"Sr": 17.4, "Ta": 8.9, "Si": 2.8, "O": 15.3}}, "structure": {"cell": {"a": 8.932, "c": 7.633}, "sites": [["Sr", "3f", 0.3993, 0, 0], ["Ta", "6i", 0.7616, 0, 0.255], ["Si", "4h", "1/3", "2/3", 0.2891], ["O", "2d", "1/3", "2/3", 0.5], ["O", "3f", 0.7848, 0, 0], ["O", "3g", 0.713, 0, 0.5], ["O", "6i", 0.187, 0, 0.2713], ["O", "12l", 0.1774, 0.6868, 0.2061]], "relaxed_in": "r²SCAN", "starting_structure": "a measured one from the Crystallography Open Database"}, "ground_state": {"method": "r²SCAN", "program": "our DFT code", "energy_above_hull_meV_per_atom": 5, "magnetic_order": "none"}, "notes_on_the_results": {"notes": ["The basins leave out 2% of the cell, where the density is under 0.001 electrons per bohr³."]}, "run_times": {"this_property": ["Our DFT code, r²SCAN single point with Bader charges (39 atoms, 5×5×5 k-mesh): 30 s on 16 vCPUs (AMD EPYC)."]}}